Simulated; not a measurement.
{"formula": "LuGaO3", "space_group": "P6_3cm", "property": "relaxed structure and formation energy", "method": {"name": "r²SCAN", "program": "dft", "known_error": "On oxides and halides in our tests, it missed measured formation enthalpies by 0.07 eV per atom and volumes by 1% on average. Its competing phases and elements may have used any of our builds. Put on one zero, their energies agreed within 0.13 meV per atom in nine of ten, but about one magnetic run in fifty ended in another state."}, "notes": ["A learned potential took the relaxation's first steps, and DFT finished it. No distortion of lower symmetry was looked for, except any that an order of spins or orbitals brings, so the crystal may be unstable against one.", "The hull is built from a list of measured and predicted phases of these elements, in the same method. Most of those were relaxed by a learned potential and then loosely by DFT, which in a few left the potential's cell as it was.", "A label such as Lu1 counts that element's sites, in the structure's order.", "The formation energy is relative to hcp Lu (ferromagnetic in r²SCAN, unlike the real metal; the moments lower that metal by about 25 meV per Lu atom), α-Ga and O₂ molecules.", "The relaxed crystal is itself among the listed phases, one from the Materials Project.", "The gap in r²SCAN is typically 20 to 30% too narrow, by our tests."], "structure": {"cell": {"a": 5.933, "c": 11.615}, "sites": [["Lu", "2a", 0, 0, 0], ["Lu", "4b", "1/3", "2/3", 0.0426], ["Ga", "6c", 0.3342, 0, 0.2751], ["O", "2a", 0, 0, 0.2988], ["O", "4b", "1/3", "2/3", 0.2552], ["O", "6c", 0.3048, 0, 0.112], ["O", "6c", 0.3615, 0, 0.4369]], "relaxed_in": "r²SCAN", "before_relaxation": {"source": "a calculated one from the Materials Project", "space_group": "P6_3cm", "cell": {"a": 5.903, "c": 11.574}, "sites": [["Lu", "2a", 0, 0, 0], ["Lu", "4b", "1/3", "2/3", 0.041], ["Ga", "6c", 0.3339, 0, 0.2741], ["O", "2a", 0, 0, 0.2985], ["O", "4b", "1/3", "2/3", 0.2538], ["O", "6c", 0.3052, 0, 0.1097], ["O", "6c", 0.3614, 0, 0.4373]]}}, "values": {"formation_energy_eV_per_atom": -2.991, "energy_above_hull_meV_per_atom": 12, "cohesive_energy_eV_per_atom": 6.13, "band_gap_eV": 3.35, "gap_is_direct": true, "least_direct_gap_eV": 3.35, "density_g_per_cm3": 8.23, "volume_Å3_per_atom": 11.8, "magnetic_order": "none", "dimensions_of_bonding": 3, "is_polar": true, "nearest_neighbours_Å": {"Ga–O": 1.89, "Lu–O": 2.22}, "neighbours": {"Lu1 and Lu2": "7 O at 2.22 to 2.47 Å", "Ga": "5 O at 1.89 to 2.00 Å [GaO₅ trigonal bipyramid]", "O1 and O2": "3 Ga at 1.99 to 2.00 Å and 1 Lu at 2.34 to 2.47 Å", "O3 and O4": "1 Ga at 1.89 to 1.90 Å and 3 Lu at 2.22 to 2.27 Å"}, "shortest_distances_of_other_pairs_Å": {"Lu–Ga": 3.28, "Ga–Ga": 3.42, "Lu–Lu": 3.43}, "lowest_mixture_of_other_formulas": [{"formula": "Lu3Ga5O12", "space_group": "Ia-3d", "share_of_atoms": 0.8, "formation_energy_eV_per_atom": -2.79, "structure_is_from": "the Materials Project"}, {"formula": "Lu2O3", "space_group": "Ia-3", "share_of_atoms": 0.2, "formation_energy_eV_per_atom": -3.86, "structure_is_from": "the Materials Project"}], "energy_above_that_mixture_meV_per_atom": 12}, "measured": ["Measured on LuGaO3 (phase not stated): density 8.8 g/cm³."], "notes_on_the_results": {"notes": ["Through its 7 O, each Lu shares edges with 6 Lu and 3 Ga, and corners with 3 Ga. Through its 5 O, Ga shares edges with 3 Lu, and corners with 3 Lu and 6 Ga (Ga–O–Ga 118 to 119°).", "Another structure of this formula, one from the Materials Project in space group P6_3/mmc, lies 23 meV per atom above the crystal.", "No moments survive from a start with parallel spins.", "The band gap is direct, at Γ."]}, "run_times": {"relaxation_and_ground_state": ["The learned potential PET-MAD, first guess at the structure, which DFT may not use (30 atoms): 8 s on 4 vCPUs (AMD EPYC).", "r²SCAN single point (30 atoms, 32 k-points, spin-polarised): 35 s on 4 vCPUs (AMD EPYC).", "r²SCAN single point (30 atoms, 196 k-points): 19 s on 16 vCPUs (AMD EPYC).", "r²SCAN relaxation (30 atoms, 32 k-points, 6 steps): 14 s on 16 vCPUs (AMD EPYC).", "r²SCAN single point with band energies, 2 runs (30 atoms, 32 k-points): 15 s (bands at 19 k-points) and 20 s (bands at 39 k-points) on 16 vCPUs (AMD EPYC).", "Together these used 21 vCPU-minutes."]}}